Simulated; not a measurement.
{"defect": "a dangling bond on C, backed by three Si", "passivant": "P in place of the C", "place": "0.9 Å into the 4H-SiC from interface 2, the C face, (000-1), of 4H-SiC under SiO₂", "stack": "SiO₂ on the polar faces of 4H-SiC", "series": ["one dangling bond's passivants (at H187, a dangling bond on C, backed by three Si) in a stack of SiO₂ on the polar faces of 4H-SiC, by the passivant", "P in place of the C on the dangling bonds in a stack of SiO₂ on the polar faces of 4H-SiC"], "model": "The clean cell has 282 atoms and is 11.1 × 11.1 Å in the plane. It repeats 15 Å of 4H-SiC and 11 Å of amorphous SiO₂, with no vacuum. In the plane the 4H-SiC has r²SCAN's lattice constant (a = 3.078 Å). The film is one small, fully bonded network of about 2.2 g/cm³, which stands in for the glass. Interface 1 has 11 Si–O bonds to the film, with one C adatom on three Si. Interface 2 has eight C–Si and three C–O bonds to the film. The cell is one of 48 networks that were annealed by switching bonds under a model of springs, with eight H atoms on chosen sorts of site. The learned potential PET-MAD relaxed the lowest, and r²SCAN chose among eight for a low energy, a clean gap, a small field in the channel and a usual density. The cell was aged until 47 anneals and pushes with PET-MAD proposed nothing that r²SCAN put 0.01 eV lower. r²SCAN then relaxed its atoms and its period. A real interface has many local structures, and this is only one.", "method": "Plane-wave PAW DFT in our DFT code, with waves that fade out about a cutoff of 510 eV and end at 561, the one k-point (¼, ¼, ¼) and 0.01 eV of Gaussian smearing. The meta-GGA r²SCAN and the screened hybrid HSE06 each relaxed all the atoms, at a fixed lattice. The learned potential PET-MAD, which knows no charge, relaxed 12 starts of the bare defect and 17 with the passivant, and proposed their forms. Rough neutral single points, and then the relaxed states' orbitals, suggested which charges could be stable with the Fermi level between about -1.6 and 4.7 eV on HSE06's scale below. No charge past ±4 was tried, nor past ±2 in a cell that differs from the clean one only by an O atom or an added H. r²SCAN relaxed the likeliest forms, and any that were built by rule, with the charge +1, 0 or −1 when bare and +4, +3, +1, 0 or −2 with the passivant. HSE06 relaxed the lowest of them, and further starts. Each charge's lowest state was then solved again with a free spin and a search for lower electronic states. A charge counts only if it stays at the defect, and its periodic images are removed by this study's own solution of Komsa and Pasquarello's model for layered dielectrics. The single points are only of the charges that HSE06 holds. So small a cell can't show a shallow level. A layer's band edges are calculated apart, in the same functional on a k-mesh, and lined up by the potential at its inner atoms. They are the bulk material's, and lack a thin layer's confinement, though a monolayer's are those of the lone sheet. A crystal's have r²SCAN's shift from spin–orbit coupling, which nothing else has, and a glass's lie in the tails of its bands. No energy has vibrations or temperature.", "known_errors": "Against 10 measured activation energies of H₂'s reaction with dangling bonds and of the H's loss, with zero-point terms, HSE06 was 0.35 eV off on average (16% of their size). That missed our marks, but beat predicting no change between like cases. The others' mean misses were: HISS 0.36 eV (17%), r²SCAN 0.39 eV (18%). At the Si and Ge of a channel, its barriers counted from H₂ in the gas were on average 0.33 eV too low (21%), and its energies to free an H atom 0.48 eV too high (18%). Some of the measured barriers count from H₂ dissolved in the oxide, which could move that first error by 0.1 eV (6%) either way. Those are all in Si, SiGe, SiC or SiO₂, and no other material's, passivant's or step's energy was checked. r²SCAN's anharmonic X–H stretches were on average 2.6% from 12 measured ones, some of them on free surfaces. That failed our check, as it did no better between like cases than predicting no change. Against 10 measured levels of dangling bonds at Si and SiC under SiO₂, HSE06 was 0.58 eV off on average (28% of the gap). That failed our check, as it did no better between like cases than predicting no change. On Si its +1/0 levels were on average 0.31 eV too low (28%), and its 0/−1 levels 0.13 eV too high (12%). On SiC those of a C adatom over a second-layer C, which may not be the measured centre, were 2.01 eV too high (62%). On the hollow site, which was tried afterwards, its +1/0 level was 0.43 eV too low (13%), and its 0/−1 level 0.92 eV too high (28%). Against 46 measured levels of main-group defects in bulk crystals, placed in the middle of such stacks' channels, HSE06 gave a value for 43, and was 0.13 eV off on average (7% of the gap). That missed our marks, but beat predicting no change between like cases. Against 24 measured levels of transition metals placed likewise, HSE06 was 0.18 eV off on average (13% of the gap). That passed our check. Against 9 measured levels in insulators, which are less surely assigned, HSE06 gave a value for 7, and was 0.54 eV off on average (8% of the insulator's calculated gap), mostly too low. That missed our marks, but beat predicting no change between like cases. Against 36 measured valence offsets at insulators, HSE06 was 0.73 eV off on average (36% of their size), mostly too low. That missed our marks, but beat predicting no change between like cases. HSE06's isotropic hyperfine couplings were a median of 22% from 9 measured ones. That missed our marks, but beat predicting no change between like cases. This stack's HSE06 barrier for holes from 4H-SiC into amorphous SiO₂, at its (0001) face, is 0.64 eV (23%) under the median of 4 laboratories' measurements, which span 1.1 eV. This stack's HSE06 barrier for electrons from the valence edge of 4H-SiC into amorphous SiO₂, at its (0001) face, is 0.72 eV (12%) under one laboratory's measurement. A 4×4 k-mesh moved r²SCAN's formation energies of seven defects by up to 0.03 eV (about 1%) in a stack on Si that is 12 Å wide, and a Si vacancy's by 0.18 eV (about 5%) in one of 11 Å. The search for forms had one round unless the method says two, and it can miss a lower one, above all in a glass. After one round, a harder search put some charge over 0.1 eV lower in r²SCAN in 18 of 70 random defects, by 0.55 eV on average (19% of those formation energies) and up to 1.3. After two, a third round did so in 8 of 50 others, by 0.47 eV on average (23% of those formation energies) and up to 1.0. A state with fewer than two unpaired electrons had our DFT code's light search for lower electronic states, and its standard one lowered none of 180 such states. In 139 defects, VASP's r²SCAN levels on the same structures differed by 0.02 eV on average (0.8% of the first layer's HSE06 gap). In 73 cases drawn at random, a wider search from another seed found a passivated form over 0.1 eV lower in r²SCAN for 21, by up to 3.44 eV (74% of its binding energy). In 69 cases, VASP's r²SCAN binding energy on the same structures differed by 0.03 eV on average (0.5%).", "notes": ["Bare: At a level outside the gap of 4H-SiC, one of the two charges would in time give its carrier to those bands. It stays at the defect here, since this thin cell's gap is wider or its own atoms hold it.", "With the passivant: Other charges were tried only in r²SCAN, which gave none that HSE06 took up. This cell can't show a shallow level."], "conventions": "Edges, levels and orbitals count from each functional's own valence edge of 4H-SiC, where that layer comes nearest to the bare defect. A built-in field makes that edge vary with depth, which moves any energy that changes the charge. A binding energy is what it takes to remove the passivant, and a reaction energy is negative where passivation gives energy off. A solid element has its r²SCAN structure, a dense k-mesh, and no spin unless it's Cr, Mn, Fe, Co or Ni. An energy at an edge or at mid-gap has the Fermi level there in 4H-SiC, and each defect in its lowest held charge. Atoms keep their numbers in the clean stack, added ones follow those, and z runs across the layers. Each near atom is at its periodic image nearest the defect, so a bond may cross the cell's edge. An IAO charge is an atom's charge in our DFT code's intrinsic atomic orbitals.", "band_edges_eV": {"HSE06": {"4H-SiC": {"valence": 0.0, "conduction": 3.13}, "amorphous SiO₂": {"valence": -2.36, "conduction": 5.11}}, "HISS": {"4H-SiC": {"valence": 0.0, "conduction": 3.67}, "amorphous SiO₂": {"valence": -2.67, "conduction": 5.87}}, "TASK": {"4H-SiC": {"valence": 0.0, "conduction": 2.96}, "amorphous SiO₂": {"valence": -2.12, "conduction": 6.38}}, "r²SCAN": {"4H-SiC": {"valence": 0.0, "conduction": 2.6}, "amorphous SiO₂": {"valence": -1.92, "conduction": 4.44}}, "G₀W₀ from HSE06, in the bulk crystal, on HSE06's scale, with no like correction to the defect's levels": {"known_error": "G₀W₀'s edges aren't shown to be better than the hybrids'. It has no vertex terms or vibrations, its gap of Si is 1.41 eV, or 26% over the 1.12 measured at room temperature, and a start from r²SCAN made seven crystals' gaps 6 to 15% narrower.", "4H-SiC": {"valence": -0.68, "conduction": 3.01}}}, "reaction_energy_at_mid-gap_eV": {"exchanging atoms with black P and graphite": {"HSE06": -1.11, "HISS": -1.09, "r²SCAN": -0.96}}, "effect on the gap of 4H-SiC": {"bare, it has a deep level in the gap; with the passivant, it is neutral across the gap": ["HSE06", "HISS", "r²SCAN"]}, "lowest_held_charges_as_the_Fermi_level_rises_through_that_gap": {"bare": {"HSE06": ["0", "−1"], "HISS": ["0", "−1"], "TASK": ["0", "−1"], "r²SCAN": ["0", "−1"]}, "passivated": {"HSE06": ["0"], "HISS": ["0"], "r²SCAN": ["0"]}}, "charge_transition_levels_eV": {"bare": {"+1/0": {"HSE06": -0.14, "HISS": -0.1, "TASK": -0.33}, "0/−1": {"HSE06": 1.84, "HISS": 2.27, "TASK": 1.44, "r²SCAN": 1.45}}, "passivated": "No deep level was found."}, "agreement_of_the_functionals": {"all_give_the_reaction_with_the_elements_one_sign": true, "all_give_one_effect_on_the_gap": true}, "bare_at_mid-gap_in_HSE06": [{"charge": "0", "net_spin_moment_mu_B": 1, "atoms": [{"atom": "C2", "bonds_angstrom": {"Si17": 1.838, "Si19": 1.848, "Si16": 1.849}, "bond_angles_degrees": [112.6, 116.1, 116.9], "iao_charge": -0.82, "iao_charge_in_the_clean_stack": -0.99}], "largest_move_of_a_host_atom_angstrom": {"within 5 Å": 0.16, "beyond": 0.01}, "hirshfeld_spins": {"C2": 0.61}, "hyperfine_couplings_MHz": [{"atom": "C2", "isotope": "C-13", "isotropic": 101.1, "principal_values": [35.8, 35.9, 231.6]}, {"atom": "Si19", "isotope": "Si-29", "isotropic": 34.0, "principal_values": [32.8, 33.3, 36.1]}, {"atom": "C34", "isotope": "C-13", "isotropic": 24.8, "principal_values": [20.0, 20.2, 34.2]}, {"atom": "Si16", "isotope": "Si-29", "isotropic": 31.7, "principal_values": [30.5, 31.2, 33.4]}], "localised_orbitals": [{"eV": 2.3, "spin": "down", "filling": 0.0, "share_on_the_near_atoms": 0.88, "largest_shares": {"C2": 0.56}}], "included_correction_for_periodic_images_eV": 0.0}], "passivated_in_HSE06": [{"charge": "0", "net_spin_moment_mu_B": 0, "atoms": [{"atom": "P283", "bonds_angstrom": {"Si17": 2.171, "Si19": 2.189, "Si16": 2.2}, "bond_angles_degrees": [93.9, 96.9, 97.9], "iao_charge": -0.29}], "new_bonds_angstrom": {"Si16–P283": 2.2, "Si17–P283": 2.17, "Si19–P283": 2.19}, "largest_move_of_a_host_atom_angstrom": {"within 5 Å": 0.13, "beyond": 0.09}, "included_correction_for_periodic_images_eV": 0.0, "near_atoms_angstrom": {"P283": [0.0, 0.0, 0.0], "Si17": [-1.33, 1.24, 1.18], "Si19": [1.87, 0.52, 1.01], "Si16": [-0.43, -1.82, 1.16], "O266": [1.67, -1.53, -1.87], "O256": [-1.18, 2.71, -0.88], "C13": [-2.99, 0.66, 0.59], "C3": [-0.91, 2.94, 0.52], "C11": [0.9, -2.97, 0.55], "C7": [2.23, 2.27, 0.3], "C1": [-2.14, -2.31, 0.56], "Si206": [0.88, -2.81, -1.3], "O246": [-2.45, -1.01, -1.88], "C5": [3.12, -0.79, 0.43], "O251": [-0.62, -2.84, -1.85], "C34": [1.77, 0.5, 2.94], "Si198": [-2.1, -2.49, -1.3]}}], "charges_tried_and_not_held_with_the_passivant": {"r²SCAN": {"+4": "a hole lay in the stack's own filled states, wholly or in part", "+3": "a hole lay in the stack's own filled states, wholly or in part", "+1": "a hole lay in the stack's own filled states, wholly or in part", "−2": "an electron lay in the stack's own empty states, wholly or in part"}}, "run_times": ["r²SCAN relaxation in our DFT code, 12 runs (281 to 282 atoms): 48 to 709 s each on 16 vCPUs (AMD EPYC, AMD EPYC 9755, Intel Xeon, Intel Xeon 6975P-C).", "search of the defect's forms with the learned potential PET-MAD, 2 runs (281 atoms): 249 to 285 s each on 16 vCPUs (AMD EPYC, Intel Xeon).", "r²SCAN single point with a search for lower states in our DFT code, 5 runs (281 to 282 atoms): 93 to 405 s each on 16 vCPUs (AMD EPYC, Intel Xeon).", "r²SCAN rough single points on the proposed forms in our DFT code, 3 runs (281 atoms): 41 to 148 s each on 16 vCPUs (AMD EPYC, Intel Xeon).", "HSE06 relaxation in our DFT code, 5 runs (281 to 282 atoms): 199 to 907 s each on 16 vCPUs (AMD EPYC, AMD EPYC 9755, Intel Xeon).", "HSE06 single point with a search for lower states in our DFT code (282 atoms): 29 s on one H200.", "HSE06 single point with a search for lower states in our DFT code, 4 runs (281 atoms): 420 to 914 s each on 32 vCPUs (AMD EPYC, Intel Xeon).", "HISS single point with a search for lower states in our DFT code, 4 runs (281 atoms): 651 to 726 s each on 32 vCPUs (AMD EPYC, Intel Xeon).", "HISS single point with a search for lower states in our DFT code (282 atoms): 53 s on one H200.", "TASK single point with a search for lower states in our DFT code, 4 runs (281 to 282 atoms): 84 to 667 s each on 16 vCPUs (AMD EPYC, Intel Xeon 6975P-C)."]}